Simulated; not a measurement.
{"guest": "Cl", "face": "ε-TaN(10-11)", "about": "Cl in place of Ta, from the face inwards. That bears on whether it gathers at the face of a growing film of TaN, or is buried in it. The face was cut from the crystal with a = 5.21, c = 2.91 Å, with N outermost.", "method": "Plane-wave PAW DFT in VASP 6.6.1, with its usual datasets at 450 eV. rev-vdW-DF2 made the structures, from the proposals of the learned potential PET-MAD. RPBE, BEEF-vdW and r²SCAN+rVV10 are single points on those, with all lengths scaled to each one's own lattice. The face is an ideal one, in a small cell with no other defect, and energies are electronic unless they say otherwise. The slab is Ta45N45, 11.6 Å thick with its lowest 33 atoms held, in a cell of 0.84 nm² by 25.2 Å. Its k-mesh is 2×2 shifted for structures and 4×4 shifted for energies, which are extrapolated from a Gaussian smearing of 0.2 eV, and have a dipole correction. The slab's runs have no spin, and each state was tested for a magnet from one start in rev-vdW-DF2. Against rev-vdW-DF2's, lengths are +0.8% in RPBE, +0.4% in BEEF-vdW, -0.2% in r²SCAN+rVV10. The guest is counted from HCl less ½ H2, in the gas, and the atom that it replaces from solid Ta, which needn't be in equilibrium with this compound.", "search": "One Ta atom was replaced in each of 4 of its planes, which belong to 2 unlike sublattices. Energies are compared within each. At each site, PET-MAD relaxed 32 starts up to 1.5 Å off the site, and DFT the lowest one or two that stayed within 2.4 Å of it and left the other atoms on theirs. Any structure in which whole planes of the film had slid was set aside, even if lower, since these values are for the unfaulted film. The guest may be lower between the atoms, on top of the face, or where a neighbour has filled the site, none of which is sought here, and nor is any barrier.", "known_errors": ["Our check against measurements, mostly quoted ones, had only lone atoms in pure metals, with no halogen and only two on a lattice site. It added the interstitials' zero-point energies. For the deepest H's energy against the enthalpy of solution in the bulk, in 14 cases (H), rev-vdW-DF2 was off by a mean 0.11 eV (24% of their mean size), and by 21% in the changes between them, which met our mark. The first figure is 42% in RPBE, 52% in BEEF-vdW and 23% in r²SCAN+rVV10. For the face's state against the deepest, beside the enthalpy of segregation, in 15 cases (C, S, Si and H), rev-vdW-DF2 was off by a mean 0.29 eV (23% of their mean size), and by 56% in the changes between them, which missed our mark. The first figure is 25% in RPBE, 25% in BEEF-vdW and 30% in r²SCAN+rVV10. Those on a lattice site were off by 0.70 eV (50%) and 0.75 eV (79%), against measurements that we had marked beforehand as weak.", "In random samples, the differences between a case's states and tops moved by a mean 0.01 eV (1% of their mean size) and at most 0.10 eV, in 174 cases, with two more k-points each way in rev-vdW-DF2. Lone atoms' formation energies then moved by a mean 0.01 eV (1% of their mean size) and at most 0.14 eV, in 171 cases. The Bader charges' grid wasn't tested.", "Our DFT code, a second code with its own datasets, differed on the energies between states and tops by a mean 0.02 eV (1% of their mean size) and at most 0.14 eV, in 122 cases, and in r²SCAN+rVV10 by a mean 0.02 eV (1% of their mean size) and at most 0.15 eV, in 122 cases. It didn't repeat the formation energies.", "On lattice sites, a larger slab moved those differences in rev-vdW-DF2 by a mean 0.11 eV (13% of their mean size) and at most 0.53 eV, in 18 cases, and the formation energies by a mean 0.09 eV (5% of their mean size) and at most 0.59 eV, in 20 cases.", "Between the atoms, a larger slab moved those differences in rev-vdW-DF2 by a mean 0.08 eV (4% of their mean size) and at most 0.37 eV, in 9 cases, and the formation energies by a mean 0.05 eV (4% of their mean size) and at most 0.20 eV, in 9 cases.", "With three times the starts, on the same potential, 1 of 119 states and 1 of 15 tops were new or over 0.05 eV lower."], "sites": [{"site_under_the_outermost_atoms_Å": 0.6, "sublattice": "A", "outcome": "No minimum was found with the guest on that site. DFT's starts ended 2 with the guest over 2.4 Å from the site."}, {"site_under_the_outermost_atoms_Å": 0.9, "sublattice": "B", "outcome": "No minimum was found with the guest on that site. DFT's starts ended 2 with one of the film's atoms moved by over 1.5 Å."}, {"site_under_the_outermost_atoms_Å": 3.3, "sublattice": "B", "the_guest_lies": "in the site", "formation_energy_eV": {"rev-vdW-DF2": 6.19, "RPBE": 6.58, "BEEF-vdW": 6.32, "r²SCAN+rVV10": 6.63, "range": "0.44 eV, 7% of their mean size", "signs": "agree"}, "in_rev-vdW-DF2": {"move_off_the_site_Å": 0.78, "height_over_the_clean_face's_outermost_atoms_Å": -2.65, "nearest_neighbours_Å": {"Ta": [2.28], "N": [2.41, 2.46, 2.52]}, "bader_charge_e": -0.51, "largest_move_of_a_film_atom_Å": 0.33, "it_and_its_neighbours_Å": "Cl 0.00 0.00 -2.65; Ta 0.51 0.96 -0.64; N 1.62 -1.66 -3.30; N -0.32 1.70 -4.39; N -2.24 -1.04 -2.18"}}, {"site_under_the_outermost_atoms_Å": 3.7, "sublattice": "A", "the_guest_lies": "beside or over the vacancy, rather than in it", "formation_energy_eV": {"rev-vdW-DF2": 7.41, "RPBE": 7.5, "BEEF-vdW": 7.24, "r²SCAN+rVV10": 7.77, "range": "0.53 eV, 7% of their mean size", "signs": "agree"}, "in_rev-vdW-DF2": {"move_off_the_site_Å": 1.42, "height_over_the_clean_face's_outermost_atoms_Å": -4.24, "nearest_neighbours_Å": {"Ta": [2.29, 2.36, 2.36], "N": [2.34, 2.34, 2.36, 2.39, 2.72, 2.75]}, "bader_charge_e": -0.47, "largest_move_of_a_film_atom_Å": 0.34, "it_and_its_neighbours_Å": "Cl 0.00 0.00 -4.24; Ta 0.08 1.99 -5.35; N -0.58 -2.18 -4.84; N 0.46 -0.74 -2.07; N -0.57 2.02 -3.17; Ta 1.09 -1.40 -5.79; Ta 2.10 0.00 -3.14; N -1.59 0.56 -5.93; N 2.03 1.81 -4.22; N 1.11 0.49 -6.71"}}], "doubts": ["Some of these results are doubtful; see the notes after them."], "notes_on_the_results": {"doubts": ["The state at 3.7 Å isn't the lowest that was found. A structure with one of the film's atoms moved by over 1.5 Å lies 2.60 eV lower, in rev-vdW-DF2 on the structures' mesh, and such structures weren't sought for themselves."]}, "run_times": ["rev-vdW-DF2 single points on a crystal at several volumes in VASP, 2 runs (1 to 6 atoms): 398 to 472 s each on 16 vCPUs (AMD EPYC).", "RPBE single points on a crystal at several volumes in VASP, 2 runs (1 to 6 atoms): 25 to 100 s each on 16 vCPUs (AMD EPYC).", "BEEF-vdW single points on a crystal at several volumes in VASP, 2 runs (1 to 6 atoms): 386 to 478 s each on 16 vCPUs (AMD EPYC).", "r²SCAN+rVV10 single points on a crystal at several volumes in VASP, 2 runs (1 to 6 atoms): 97 to 345 s each on 16 vCPUs (AMD EPYC, Intel Xeon).", "a search with the learned potential PET-MAD, 5 runs (90 atoms): 92 to 221 s each on 16 vCPUs (AMD EPYC, Intel Xeon).", "rev-vdW-DF2 relaxation of a slab in VASP, with the learned potential PET-MAD choosing the steps, 10 runs (90 atoms): 694 to 5,087 s each on 16 vCPUs (AMD EPYC, Intel Xeon).", "rev-vdW-DF2 single point on a slab in VASP, with Bader's charges by critic2, 3 runs (90 atoms): 946 to 1,184 s each on 16 vCPUs (AMD EPYC).", "RPBE, BEEF-vdW and r²SCAN+rVV10 single points on a slab in VASP, 3 runs (90 atoms): 4,599 to 5,230 s each on 16 vCPUs (Intel Xeon).", "rev-vdW-DF2 test for spin in VASP, 3 runs (90 atoms): 1,063 to 1,275 s each on 16 vCPUs (AMD EPYC, Intel Xeon).", "rev-vdW-DF2 relaxation of a molecule, and its single points in four functionals, in VASP, 2 runs (2 atoms): 132 to 182 s each on 16 vCPUs (AMD EPYC)."]}